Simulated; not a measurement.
{"formula": "MnF2", "space_group": "P4_2/mnm", "property": "sound speeds, the Debye temperature, and rough estimates of the thermal conductivity", "method": {"name": "Christoffel's equation for sound, starting from the crystal as relaxed in r²SCAN", "program": "dft", "run_in": "r²SCAN", "by_quantity": ["Debye temperature, longitudinal speed of sound, transverse speed of sound: r²SCAN, from the elastic constants"], "in_general": "The elastic constants, from strained cells in the ground state's own method, give the speeds and the Debye temperature. Cahill's model gives the conductivity of a glass, and Slack's formula a rough one for the crystal, with no scattering calculated and the anharmonicity guessed from Poisson's ratio. In our test on 51 measured crystals, with r²SCAN's elastic constants, Slack's was typically off by a factor of 2.6, either way. The ground state's own program gives the stresses. Our own scripts fit the elastic constants to them, and apply the published formulas."}, "values": {"longitudinal_sound_speed_of_a_polycrystal_in_km/s": 5.88, "shear_sound_speed_of_a_polycrystal_in_km/s": 2.72, "Debye_mean_of_the_sound_speeds_in_km/s": 2.97, "highest_sound_speed_in_any_direction_in_km/s": 6.6, "lowest_sound_speed_in_any_direction_in_km/s": 1.59, "acoustic_impedance_of_a_polycrystal_in_MRayl": 23.2, "Debye_temperature_from_the_elastic_constants_in_K": 376, "least_lattice_thermal_conductivity_at_300_K_by_Cahill's_model_in_W/(m_K)": 0.98, "lattice_thermal_conductivity_at_300_K_by_Slack's_formula_in_W/(m_K)": 2.3}, "structure": {"cell": {"a": 4.867, "c": 3.294}, "sites": [["Mn", "2a", 0, 0, 0], ["F", "4f", 0.3038, 0.3038, 0]], "relaxed_in": "r²SCAN", "starting_structure": "a measured one from the Crystallography Open Database"}, "notes_on_the_results": {"notes": ["Sound, from the elastic constants by the DFT code's r²SCAN: in a polycrystal 5.88 km/s lengthwise and 2.72 in shear, from a bulk modulus of 97.5 GPa, a shear modulus of 29.3 GPa and a density of 3.96 g/cm³. Its acoustic impedance is 23.2 MRayl.", "The three waves' speeds in km/s are 5.27, 4.28 and 2.67 along a; 6.55, 2.67 and 2.67 along c. Over all directions they range from 1.59 to 6.60.", "Debye temperature: 376 K, from a mean speed of 2.97 km/s, which is over the single crystal's directions and weights the slowest waves most.", "Cahill's model gives 0.98 W/(m K) at 300 K for the conductivity that its lattice would have as a glass, which is roughly the least that it could have.", "Slack's formula gives 2.3 W/(m K) at 300 K, for 6 atoms in the primitive cell and a Grüneisen parameter of 2.25, which is only guessed from Poisson's ratio, 0.36. No scattering of phonons was calculated."]}, "run_times": {"this_calculation": ["r²SCAN relaxation in a fixed cell for the elastic constants, 2 runs (6 atoms, 216 k-points, spin-polarised, 3 steps): 19 to 47 s each on 16 vCPUs (Intel Xeon).", "r²SCAN relaxation in a fixed cell for the elastic constants, 3 runs (6 atoms, 216 k-points, spin-polarised): from 22 s (1 step) to 47 s (4 steps) on 4 vCPUs (Intel Xeon), summing to 1.9 min.", "Together these used 25 vCPU-minutes."]}}